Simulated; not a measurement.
{"formula": "Ca2InGa", "space_group": "P4/mmm", "property": "relaxed structure and formation energy", "method": {"name": "r²SCAN", "program": "dft", "known_error": "On alloys and other crystals with few anions or none in our tests, it missed measured formation enthalpies by 0.05 eV per atom and volumes by 1.5% on average. Its competing phases and elements may have used any of our builds. Put on one zero, their energies agreed within 0.13 meV per atom in nine of ten, but about one magnetic run in fifty ended in another state."}, "notes": ["A learned potential took the relaxation's first steps, and DFT finished it. No distortion of lower symmetry was looked for, except any that an order of spins or orbitals brings, so the crystal may be unstable against one.", "The hull is built from a list of measured and predicted phases of these elements, in the same method. Most of those were relaxed by a learned potential and then loosely by DFT, which in a few left the potential's cell as it was.", "The states at the Fermi level are averaged over about 0.1 eV.", "The formation energy is relative to fcc Ca, tetragonal In and α-Ga."], "values": {"formation_energy_eV_per_atom": -0.528, "energy_above_hull_meV_per_atom": 32, "cohesive_energy_eV_per_atom": 2.88, "band_gap_eV": 0.0, "states_at_fermi_level_per_eV_per_atom": 0.41, "unenhanced_sommerfeld_coefficient_mJ_per_K2_per_mol_of_atoms": 0.97, "density_g_per_cm3": 4.19, "volume_Å3_per_atom": 26.24, "magnetic_order": "none", "dimensions_of_bonding": 3, "is_polar": false, "nearest_neighbours_Å": {"Ca–Ga": 3.17, "Ca–In": 3.32}, "neighbours": {"Ca": "4 Ga at 3.17 Å, 4 In at 3.32 Å and 5 Ca (1 at 3.55 and 4 at 3.72 Å)", "In": "8 Ca at 3.32 Å and 4 In at 3.72 Å", "Ga": "8 Ca at 3.17 Å [cube]"}, "shortest_distances_of_other_pairs_Å": {"Ga–Ga": 3.72, "In–Ga": 3.8}, "lowest_mixture_of_other_formulas": [{"formula": "CaGa", "space_group": "Cmcm", "share_of_atoms": 0.5, "formation_energy_eV_per_atom": -0.534, "structure_is_from": "the Materials Project"}, {"formula": "CaIn", "space_group": "I4/mmm", "share_of_atoms": 0.5, "formation_energy_eV_per_atom": -0.586, "structure_is_from": "the Materials Project"}], "energy_above_that_mixture_meV_per_atom": 32}, "structure": {"cell": {"a": 3.715, "c": 7.606}, "sites": [["Ca", "2g", 0, 0, 0.2664], ["In", "1c", 0.5, 0.5, 0], ["Ga", "1d", 0.5, 0.5, 0.5]], "relaxed_in": "r²SCAN", "before_relaxation": {"source": "a calculated one from the Alexandria database", "space_group": "P4/mmm", "cell": {"a": 3.717, "c": 7.74}, "sites": [["Ca", "2g", 0, 0, 0.2663], ["In", "1c", 0.5, 0.5, 0], ["Ga", "1d", 0.5, 0.5, 0.5]]}}, "notes_on_the_results": {"notes": ["Another structure of this formula, one built by analogy with a form of Ca₂TlIn, in space group Fm-3m, lies 18 meV per atom above the crystal.", "No lower state came from starting with parallel or opposed spins."]}, "run_times": {"relaxation_and_ground_state": ["The learned potential PET-MAD, first guess at the structure, which DFT may not use (4 atoms): 12 s on 4 vCPUs (AMD EPYC).", "r²SCAN single point, 11 runs: from 6 s (4 atoms, 294 k-points, light settings) to 18 s (8 atoms, 192 k-points, spin-polarised, light settings) on 4 vCPUs (AMD EPYC), summing to 1.8 min.", "r²SCAN relaxation (4 atoms, 384 k-points, 6 steps): 14 s on 4 vCPUs (AMD EPYC).", "r²SCAN relaxation (4 atoms, 1,944 k-points, 6 steps): 15 s on 16 vCPUs (AMD EPYC).", "r²SCAN single point with band energies (4 atoms, 432 k-points, bands at 205 k-points): 12 s on 4 vCPUs (AMD EPYC).", "Together these used 14 vCPU-minutes."]}}